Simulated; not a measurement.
{"formula": "MgVRhIr", "space_group": "F-43m", "property": "optical response and colour of a metal", "method": {"name": "r²SCAN", "program": "dft", "known_error": "In our tests on 21 metals, its reflectance near 633 nm missed the measured one by 4 percentage points in the median, but by 19 to 28 in copper, TiN and AuAl₂, and in an earlier test by 38 in VN."}, "notes": ["The spectrum is that of independent particles, without local fields or spin–orbit coupling. The free electrons' damping isn't calculated, but taken as 0.1 eV. The transitions between bands are smeared by 0.1 eV, and their lifetimes, which would smooth peaks and dips, are left out.", "A reflectance is a flat surface's at normal incidence, and the colour is that of its mirror reflection in daylight. They and ε are means over polarisations. The film is free-standing and has that mean ε, and the sunlight is AM1.5G. The sphere is far smaller than the wavelength, and a value for a range is a mean over photon energy. The dip is the lowest clear local minimum from 390 to 750 nm, and its place is only rough.", "These are the figures of the magnetic order that is given, and can change much with that order. The plasma energy and colour can be far off if the moments are false.", "The lowest plasmon is taken as the first energy at which ε₁ rises through zero with an ε₂ under 2, or under 5 if that zero is sharp. The strongest peak of energy loss can lie far higher. Over 8 eV ε₁ often grazes zero, so the plasmon can be many eV wide, and another zero could have counted. Its energy hasn't been tested against measurement.", "The remaining notes are on the crystal's structure and ground state.", "r²SCAN can give a metal moments that are too large, or that the real one lacks, and can choose the wrong order."], "structure": {"cell": {"a": 6.077}, "sites": [["Mg", "4a", 0, 0, 0], ["V", "4b", 0.5, 0.5, 0.5], ["Rh", "4c", 0.25, 0.25, 0.25], ["Ir", "4d", 0.75, 0.75, 0.75]], "relaxed_in": "r²SCAN", "starting_structure": "a calculated one from the Alexandria database"}, "values": {"unscreened_plasma_energy_of_free_electrons_eV": 2.41, "lowest_plasmon_eV": 17.25, "interband_onset_eV": null, "reflectance_percent": {"450 nm": 56, "550 nm": 54, "633 nm": 55, "650 nm": 56}, "permittivity_at_633_nm": {"ε1": 3.6, "ε2": 25}, "dip_in_reflectance": {"wavelength_nm": 570, "reflectance_percent": 53}, "interband_ε2": {"0.5 eV": 75, "0.75 eV": 42, "1 eV": 42, "1.25 eV": 35, "1.5 eV": 34, "2 eV": 24, "3 eV": 22, "5 eV": 8.8}, "colour_CIELAB": {"L*": 79, "a*": 0, "b*": -2, "C*": 2}, "sunlight_absorbed_by_an_opaque_piece_percent": 41, "daylight_through_a_10_nm_film_percent": 17, "absorption_of_a_small_sphere_in_water_um2_per_um3": {"400 to 700 nm": 9.8, "700 to 1350 nm": 3.7}, "mean_interband_ε2_from_800_to_2500_nm": 41}, "ground_state": {"method": "r²SCAN", "program": "dft", "energy_above_hull_meV_per_atom": 78, "magnetic_order": "ferromagnetic"}, "notes_on_the_results": {"notes": ["The mean ε₁ first rises through zero at 0.17 eV, but with an ε₂ of 234 that is too damped to count as a plasmon. The lowest zero that is sharp, or has little loss, is the plasmon at 17.25 eV.", "The mean ε₂ of the transitions between bands is already over 1 at 0.3 eV, the lowest energy that is looked at, so no onset is given. A clear window, in which it stays under 1 just above the plasmon, is looked for only where the plasmon lies under 5 eV.", "The absorption of a small sphere of it in water has no strong, clear peak between 0.5 and 5 eV, but rises to 59 μm² per μm³ by 5 eV. The sphere's plasmon needs ε₁ near −3.5 and a small ε₂."]}, "run_times": {"this_property": ["r²SCAN single point with independent-particle optics (4 atoms, 16×16×16 k-mesh, 65 bands, k·p interpolation between the k-points, spin-polarised): 2.4 min on 4 vCPUs (Intel Xeon)."]}}